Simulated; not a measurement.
{"formula": "Sr2Pd3AgGe4", "space_group": "P-4m2", "property": "relaxed structure and formation energy", "method": {"name": "r²SCAN", "program": "dft", "known_error": "On alloys and other crystals with few anions or none in our tests, it missed measured formation enthalpies by 0.05 eV per atom and volumes by 1.5% on average. Its competing phases and elements may have used any of our builds. Put on one zero, their energies agreed within 0.13 meV per atom in nine of ten, but about one magnetic run in fifty ended in another state."}, "notes": ["A learned potential took the relaxation's first steps, and DFT finished it. No distortion of lower symmetry was looked for, except any that an order of spins or orbitals brings, so the crystal may be unstable against one.", "The hull is built from a list of measured and predicted phases of these elements, in the same method. Most of those were relaxed by a learned potential and then loosely by DFT, which in a few left the potential's cell as it was.", "In our tests the cohesive energies of 22 transition metals missed by 0.4 eV per atom on average, and a compound carries its elements' errors in proportion.", "The states at the Fermi level are averaged over about 0.1 eV.", "A label such as Pd1 counts that element's sites, in the structure's order.", "The formation energy is relative to fcc Sr (ferromagnetic in r²SCAN, unlike the real metal; the moments lower that metal by about 8 meV per Sr atom), fcc Pd (ferromagnetic in r²SCAN, unlike the real metal; the moments lower that metal by about 10 meV per Pd atom), fcc Ag and diamond Ge.", "Our list of phases has no other structure of this formula, so none was compared."], "values": {"formation_energy_eV_per_atom": -0.597, "energy_above_hull_meV_per_atom": 43, "cohesive_energy_eV_per_atom": 4.02, "band_gap_eV": 0.0, "states_at_fermi_level_per_eV_per_atom": 0.46, "unenhanced_sommerfeld_coefficient_mJ_per_K2_per_mol_of_atoms": 1.08, "density_g_per_cm3": 7.35, "volume_Å3_per_atom": 20.18, "magnetic_order": "none", "dimensions_of_bonding": 3, "is_polar": false, "nearest_neighbours_Å": {"Pd–Ge": 2.53, "Ag–Ge": 2.6, "Sr–Ge": 3.36}, "neighbours": {"Sr": "8 Ge (4 at 3.36 and 4 at 3.37 Å), 6 Pd (4 at 3.38 and 2 at 3.43 Å) and 2 Ag at 3.43 Å [1 more Ge at 3.98 Å]", "Pd1": "4 Ge at 2.60 Å, 4 Ag at 3.13 Å and 4 Sr at 3.43 Å", "Pd2": "5 Ge (1 at 2.53 and 4 at 2.55 Å) and 4 Sr at 3.38 Å", "Ag": "4 Ge at 2.60 Å, 4 Pd at 3.13 Å and 4 Sr at 3.43 Å", "Ge1 and Ge2": "4 Pd at 2.55 Å, 4 Ge at 3.13 Å and 4 Sr at 3.36 Å", "Ge3": "3 Pd (1 at 2.53 and 2 at 2.60 Å), 2 Ag at 2.60 Å and 4 Sr at 3.37 Å [1 more Sr at 3.98 Å]"}, "lowest_mixture_of_other_formulas": [{"formula": "SrPd2Ge2", "space_group": "I4/mmm", "share_of_atoms": 0.625, "formation_energy_eV_per_atom": -0.731, "structure_is_from": "the Materials Project"}, {"formula": "Sr2PdGe3", "space_group": "Fmmm", "share_of_atoms": 0.15, "formation_energy_eV_per_atom": -0.753, "structure_is_from": "Alexandria"}, {"formula": "SrPdGe3", "space_group": "I4mm", "share_of_atoms": 0.125, "formation_energy_eV_per_atom": -0.561, "structure_is_from": "the Materials Project"}, {"formula": "Ag", "share_of_atoms": 0.1}], "energy_above_that_mixture_meV_per_atom": 43}, "structure": {"cell": {"a": 4.426, "c": 10.298}, "sites": [["Sr", "2g", 0, 0.5, 0.254], ["Pd", "1a", 0, 0, 0], ["Pd", "2g", 0, 0.5, 0.6223], ["Ag", "1b", 0.5, 0.5, 0], ["Ge", "1c", 0.5, 0.5, 0.5], ["Ge", "1d", 0, 0, 0.5], ["Ge", "2g", 0, 0.5, 0.8677]], "relaxed_in": "r²SCAN", "before_relaxation": {"source": "a calculated one from the Alexandria database", "space_group": "P-4m2", "cell": {"a": 4.442, "c": 10.472}, "sites": [["Sr", "2g", 0, 0.5, 0.2543], ["Pd", "1a", 0, 0, 0], ["Pd", "2g", 0, 0.5, 0.6246], ["Ag", "1b", 0.5, 0.5, 0], ["Ge", "1c", 0.5, 0.5, 0.5], ["Ge", "1d", 0, 0, 0.5], ["Ge", "2g", 0, 0.5, 0.868]]}}, "notes_on_the_results": {"notes": ["No lower state came from starting with parallel or opposed spins."]}, "run_times": {"relaxation_and_ground_state": ["The learned potential PET-MAD, first guess at the structure, which DFT may not use (10 atoms): 16 s on 4 vCPUs (AMD EPYC).", "r²SCAN single point, 9 runs (10 atoms): from 13 s (196 k-points, light settings) to 31 s (192 k-points, spin-polarised, light settings) on 4 vCPUs (AMD EPYC), summing to 3.2 min.", "r²SCAN single point, 3 runs (20 atoms, spin-polarised, light settings): from 15 s (98 k-points) to 30 s (96 k-points) on 16 vCPUs (AMD EPYC), summing to 65 s.", "r²SCAN relaxation, 2 runs (10 atoms): 13 s (196 k-points, 5 steps) and 16 s (432 k-points, 4 steps) on 16 vCPUs (AMD EPYC).", "r²SCAN single point with band energies (10 atoms, 256 k-points, bands at 115 k-points): 18 s on 16 vCPUs (AMD EPYC).", "Together these used 44 vCPU-minutes."]}}